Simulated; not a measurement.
{"material": "A free film of cubic P-43m (the rhombohedral R3m phase before any strain) ZrO2 with (111) faces, 5 layers of cations thick, at its crystal's own lattice, with 1 × (HF taken up) on each face of the cell", "series": ["A free film of cubic P-43m (the rhombohedral R3m phase before any strain) ZrO2 with (111) faces, 5 layers of cations thick, at its crystal's own lattice, with both faces ended alike. What changes is the ending.", "A free film of ZrO2 with faces that come from the fluorite cube's {111}, 5 layers of cations thick, at its crystal's own lattice, with 1 × (HF taken up) on each face of the cell. What changes is the phase and its face.", "A free film of a compound in the phase cubic P-43m (the rhombohedral R3m phase before any strain) with (111) faces, 5 layers of cations thick, at its crystal's own lattice, with 1 × (HF taken up) on each face of the cell. What changes is the compound."], "method": "Plane-wave PAW DFT in VASP 6.6.1, with static nuclei and a 600 eV cutoff, on a neutral periodic film of Zr20O40F2H2 with 14 Å of vacuum and a dipole correction. It was cut from the crystal's r²SCAN+rVV10 structure (indexed on a cell of 5.104, 5.104 and 5.104 Å at 90.0°, 90.0° and 90.0°), with a face of 7.218 × 7.218 Å at 60.0°. Energies are on a 1×2 k-mesh that is shifted off Γ. Levels are on a 2×2 one with Γ, which can miss a band's edge, and so are HSE06's energies, as differences from r²SCAN+rVV10's. One-shot HSE06 is HSE06's energy and levels on r²SCAN+rVV10's orbitals, without self-consistency. There is no vibrational energy, substrate or electrode. The learned potential PET-MAD, with an electrostatic term of ours, relaxed 846 arrangements of a face on 1 cut of the crystal, with the inside held, and then 63 whole films. With its steps, r²SCAN+rVV10 relaxed 3 structures, and this is the lowest. The others ended +0.00 and +0.00 eV from it. One that only DFT keeps may have little or no barrier against leaving its phase. No larger cell was searched, and no other phase unless the film fell into it. Every atom was free, with no symmetry. The other functionals' values are single points on that structure and on its crystal's. By our own marks, a film keeps its phase if at most a twentieth of its middle layers' bonds break, as few are new, and as vectors they lie within 0.11 Å of the crystal's on average. A bond that moves by over 1.2 Å counts as broken.", "known_errors": ["We have no measured energy for this sort of ending.", "The crystals' ionisation energies in HSE06, one-shot or self-consistent, against 9 from photoemission on oxides and GaN: 7% off on average (our mark is 10%), and 3 are too large in size; the changes between them are 71% off (mark 50%), and 24 of 27 go the right way. This missed our marks.", "A search with twice the effort, from another seed, found a lower form, by over 0.02 J/m², in 3 of 34 films with an ending or moved ions that keep their phase. The largest gain was 0.09 J/m², or 8% of their mean surface energy.", "The records give the forms so found, but a film with no such start may have missed as much.", "With hydrogen on the faces, the levels depend on which of several nearly tied arrangements is lowest. In 33 of our first 94 watered films with several forms, those within 0.1 eV of each other differed by over 0.5 eV in the vacuum's step, and by up to 1.9 eV, or 30% of an ionisation energy.", "In PBEsol, Quantum ESPRESSO's energies for each area differ from VASP's by 1.1% on average, in 82 of our bare films.", "On average over the 319 of our bare ZrO2 films that had both, one-shot HSE06 differs from self-consistent HSE06 by 0.2% in the energy for each area, +0.05 eV (+0.6%) in the ionisation energy and +0.12 eV (+2.4%) in the gap."], "doubts": ["Some of these results are doubtful; see the notes after them."], "thickness_at_the_crystal's_density_nm": 1.47, "r²SCAN+rVV10_phase": "Of the 64 bonds that its middle has as cut, it has broken 0, and it has made 0 new. As vectors they lie 0.20 Å from the crystal's. The coordination there is 6.8. So it has left its phase, as it was cut. Of the compound's crystals that we calculated, each turned and strained to fit, the nearest to its middle is tetragonal (P4₂/nmc), with the atoms a root-mean-square 0.05 Å off, and the next is cubic P-43m (the rhombohedral R3m phase before any strain), at 0.15 Å.", "energies": {"about": "The film's energy over that of its crystal and the gases, for the area of its two faces, so it's their mean. The cell takes up 2 HF, as free molecules at 0 K.", "excess_energy_J_per_m2": {"r²SCAN+rVV10": 0.525, "r²SCAN": 0.315, "PBEsol": 0.335, "LDA": 0.476, "one-shot HSE06": 0.268, "spread_as_percent_of_the_main_value": 49}, "the_compound's_usual_phase": "monoclinic (P2₁/c)", "the_film's_energy_over_that_phase's_crystal_and_the_gases_meV_per_cation": {"r²SCAN+rVV10": 236.2, "r²SCAN": 200.8, "PBEsol": 194.4, "LDA": 199.0, "one-shot HSE06": 201.9}, "its_own_crystal's_part_of_that_meV_per_cation": {"r²SCAN+rVV10": 88.4, "r²SCAN": 112.2, "PBEsol": 100.1, "LDA": 65.1, "one-shot HSE06": 126.6}, "coverage": "2.22 × (HF taken up) per nm²", "energy_of_the_change_from_the_bare_film_eV": {"for": "each (HF taken up)", "r²SCAN+rVV10": -2.444, "r²SCAN": -2.391, "PBEsol": -2.249, "LDA": -2.508, "one-shot HSE06": -2.307, "methods_agree_on_the_sign": "yes"}}, "r²SCAN+rVV10_stress": {"about": "The film's stress beyond its crystal's, as the mean of its two faces. It's positive where a face would shrink, and x is along the cell's first axis.", "excess_stress_N_per_m": {"xx": 2.49, "yy": 2.01, "xy": 0.05}}, "levels_eV": {"the_top's_vacuum_over_the_bottom's": {"r²SCAN+rVV10": 0.01, "r²SCAN": 0.01, "PBEsol": 0.01, "LDA": 0.01}, "about_the_edges": "Against the vacuum beside each face. The film's own edges are its last filled and first empty levels, wherever in the film they lie.", "the_film's_own_edges": {"r²SCAN+rVV10": {"top": {"ionisation_energy": 7.62, "electron_affinity": 3.11}, "bottom": {"ionisation_energy": 7.61, "electron_affinity": 3.1}, "gap": 4.52}, "one-shot HSE06": {"top": {"ionisation_energy": 8.37, "electron_affinity": 2.62}, "bottom": {"ionisation_energy": 8.36, "electron_affinity": 2.61}, "gap": 5.75}}}, "r²SCAN+rVV10_structure": {"about": "Coordinations are Hoppe's effective ones, with their weighted bond lengths. An anion's charge is Bader's, with its hydrogens'. A face's anions are those down to 1.2 Å under its outer layer of cations.", "space_group_within_0.05_A": "P1", "its_cut_leaves_two_like_faces": false, "the_crystal": {"coordination": 7.2, "bond_A": 2.178, "bader_charge_e": 2.7, "anions": ["8 O on 4 cations at 2.22 Å, -1.35 e"]}, "layers_of_cations_from_the_top": {"coordination": [6.0, 6.8, 6.8, 6.8, 6.0], "bond_A": [2.131, 2.16, 2.162, 2.161, 2.131], "bader_charge_e": [2.68, 2.69, 2.69, 2.69, 2.68]}, "spacings_between_them_A": [2.95, 2.972, 2.971, 2.951], "their_changes_from_the_crystal's_percent": [0.1, 0.9, 0.8, 0.2], "each_face's_anions_and_any_foreign_ones_inside": {"top": ["1 F on 1 cation at 1.95 Å, -0.73 e", "4 O on 3 cations at 2.16 Å, -1.32 e", "3 O on 4 cations at 2.23 Å, -1.35 e", "1 OH on 2 cations at 2.24 Å, -0.70 e"], "bottom": ["1 F on 1 cation at 1.95 Å, -0.73 e", "3 O on 3 cations at 2.17 Å, -1.32 e", "4 O on 4 cations at 2.23 Å, -1.34 e", "1 OH on 2 cations at 2.25 Å, -0.71 e"]}, "cell_A": [[7.218, 0.0, 0.0], [3.609, 6.251, 0.0], [0.0, 0.0, 30.0]], "fractional_positions": {"F": "0.9442 0.5339 0.7660; 0.3125 0.2996 0.2340", "H": "0.6475 0.6967 0.7614; 0.1778 0.1354 0.2386", "O": "0.5520 0.7452 0.7360; 0.1519 0.7141 0.7205; 0.6652 0.1694 0.7192; 0.1611 0.1600 0.7173; 0.3118 0.3665 0.6771; 0.7972 0.4102 0.6769; 0.8105 0.8110 0.6718; 0.3563 0.8255 0.6651; 0.9637 0.0417 0.6314; 0.4819 0.0478 0.6257; 0.5019 0.4786 0.6209; 0.0090 0.4871 0.6173; 0.6443 0.7008 0.5800; 0.1416 0.7130 0.5781; 0.1665 0.1442 0.5705; 0.6844 0.1428 0.5694; 0.3127 0.3661 0.5298; 0.8138 0.3704 0.5294; 0.8425 0.8033 0.5203; 0.3474 0.8033 0.5197; 0.9843 0.0265 0.4809; 0.4792 0.0330 0.4795; 0.5114 0.4652 0.4711; 0.0190 0.4639 0.4704; 0.6604 0.6889 0.4309; 0.1448 0.6896 0.4299; 0.6892 0.1209 0.4214; 0.1776 0.1311 0.4211; 0.3289 0.3454 0.3835; 0.8144 0.3550 0.3791; 0.3635 0.7850 0.3746; 0.8393 0.7910 0.3689; 0.0151 0.0072 0.3350; 0.4552 0.0223 0.3287; 0.0415 0.4229 0.3234; 0.5113 0.4657 0.3233; 0.1547 0.6731 0.2829; 0.6686 0.6630 0.2813; 0.6998 0.1189 0.2796; 0.1319 0.0884 0.2645", "Zr": "0.0063 0.5092 0.7022; 0.9834 0.0213 0.6990; 0.4812 0.0266 0.6948; 0.4792 0.5266 0.6941; 0.8232 0.8408 0.6017; 0.8250 0.3469 0.5998; 0.3216 0.3473 0.5979; 0.3269 0.8426 0.5976; 0.6654 0.1623 0.5010; 0.1627 0.1675 0.5004; 0.1600 0.6690 0.5001; 0.6648 0.6671 0.4991; 0.5025 0.4848 0.4029; 0.0033 0.9895 0.4023; 0.0051 0.4866 0.4001; 0.4974 0.9927 0.3991; 0.8386 0.3074 0.3062; 0.3420 0.8060 0.3057; 0.8388 0.8121 0.3013; 0.3493 0.3229 0.2978"}}, "notes_on_the_results": {"doubts": ["This film has left the phase that it was cut from, so its values are those of what it became, and its energy for each area isn't that phase's surface energy. ", "The bare film keeps this phase only while its symmetry is held, and the ending's energy counts from that held film."]}, "run_times": ["a crystal's r²SCAN+rVV10 relaxation in VASP, with steps from PET-MAD, 2 runs (12 atoms): 330 to 446 s each on 8 vCPUs (Intel Xeon).", "a search of the faces with the learned potential PET-MAD, 5 runs (60 to 64 atoms): 447 to 575 s each on 16 vCPUs (AMD EPYC, Intel Xeon).", "a film's r²SCAN+rVV10 relaxation in VASP, with steps from PET-MAD, 7 runs (60 to 64 atoms): 606 to 2,211 s each on 16 vCPUs (AMD EPYC, Intel Xeon).", "relaxations with the learned potential PET-MAD, 2 runs (60 to 64 atoms): 70 to 93 s each on 8 vCPUs (AMD EPYC, Intel Xeon).", "a film's single points in VASP, in r²SCAN+rVV10, r²SCAN, PBEsol and the LDA, with Bader's charges by critic2, 2 runs (60 to 64 atoms): 1,084 to 1,193 s each on 16 vCPUs (AMD EPYC).", "a film's one-shot HSE06 single point in VASP, after one in r²SCAN+rVV10, 2 runs (60 to 64 atoms): 1,342 to 1,900 s each on 16 vCPUs (AMD EPYC, Intel Xeon).", "a crystal's single points in VASP, in r²SCAN+rVV10, r²SCAN, PBEsol and the LDA, with Bader's charges by critic2 (12 atoms): 207 s on 8 vCPUs (AMD EPYC).", "a crystal's one-shot HSE06 single point in VASP, after one in r²SCAN+rVV10, 3 runs (12 atoms): 183 to 274 s each on 8 vCPUs (AMD EPYC).", "a crystal's single points in VASP, in r²SCAN+rVV10, r²SCAN, PBEsol and the LDA, with Bader's charges by critic2, 2 runs (12 atoms): 179 to 196 s each on 16 vCPUs (AMD EPYC).", "a crystal's r²SCAN+rVV10 relaxation in VASP, with steps from PET-MAD, 10 runs (12 to 24 atoms): 274 to 1,537 s each on 16 vCPUs (AMD EPYC, Intel Xeon).", "a molecule's r²SCAN+rVV10 relaxation in VASP, and its single points in the other functionals (2 atoms): 496 s on 16 vCPUs (AMD EPYC)."]}